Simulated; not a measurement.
{"material": "perovskite CaTiO₃ with 1 Nd for Ca and 1 Al for Ti in 8 formula units, with its cations in a quasi-random order, stress-free", "wanted": "its permittivity, soft modes and gap, as a capacitor's dielectric", "series": ["perovskite CaTiO₃ with 1 M for Ca and 1 Al for Ti in 8 formula units, with its cations in a quasi-random order, stress-free: M changes", "perovskite ATiO₃ with 1 Nd for A and 1 Al for Ti in 8 formula units, with its cations in a quasi-random order, stress-free: A changes", "perovskite CaTiO₃ with n times 1 Nd for Ca and 1 Al for Ti, with its cations in a quasi-random order, stress-free: the share changes"], "method": "Plane-wave PAW DFT in VASP 6.6.1 (a patched build, r10), at 0 K and without spin, in a neutral periodic cell, Ca₇NdTi₇AlO₂₄. It has a cutoff of 600 eV, mostly the GW potentials, a correction for Pulay stress, and 8 k-points, moved a quarter of a step off Γ. The 4f shell of Nd is held in the core. Its cations' order is the one in that cell whose pair correlations are nearest to a random alloy's. The learned potential PET-MAD searched for distortions from 34 shaken starts, and PBEsol relaxed its lowest 3 minima and went on from the lowest. Each functional relaxed the atoms and the lattice itself, and went on downhill wherever a vibration at Γ was unstable, alone or with a strain, whose stiffness was taken from the learned potential. So only distortions with this cell's period were tried. Force constants are by central differences: along all 117 directions in PBEsol, and along the soft and polar ones (19 in r²SCAN+rVV10 and 21 in the LDA) in the others, with PBEsol's between the rest. Optical permittivities and Born charges are by perturbation theory, which VASP doesn't have for meta-GGAs. So each permittivity that is labelled r²SCAN+rVV10 has that functional's structure and forces, but PBEsol's optical part and Born charges on that structure. For fields of 1 MV/cm, the atoms are relaxed at fixed strain under the field's forces on their zero-field Born charges, with the symmetry that the field leaves. Gaps are on a finer mesh through Γ. A hybrid's is for the r²SCAN+rVV10 structure, as PBEsol's gap there plus the hybrid's change from it on a coarse mesh. The dielectric-dependent hybrid is PBE0 with its share of exact exchange set to 1 over PBEsol's mean optical permittivity there.", "definitions": "Permittivities are relative and at fixed strain, for one domain with classical ions at 0 K, and have no part from moving walls, hopping defects or carriers. a, b and c are the conventional axes of the ideal perovskite structure, as this cell deforms them. Where it shears them, values along a, b and c are along the three perpendicular directions that lie nearest to them. A mean is a third of the trace. A numerical range is for every force constant being 0.1 eV/Å² stiffer or softer, and a permittivity is given as over a value where a direction that carries a dipole is too flat to resolve. The permittivity between two fields is the change in electric displacement over the change in field, each applied to the relaxed cell. An axis's soft mode is the lowest transverse vibration that gives at least a tenth of the ions' permittivity along it, or else the one that gives most. Where several give about a tenth, a slight change in the forces can change which that is. A negative frequency is an imaginary one. A polar distortion is one that allows a polarisation which the ions on their ideal sites wouldn't, and may be only a dopant's off-centring. Shifts are from the nearest ideal sites, less the anions' mean shift. Their polarisation has no part from the electrons, and includes that of the atoms that move around a dopant or vacancy, which isn't ferroelectricity. Space groups hold within 0.012 Å, and coordinations are Hoppe's effective ones. A cell's framework is the bonds of the cations on Ti's sites, up to 1.3 times each one's mean length. The cell counts as its phase while it keeps most of the ideal framework's bonds, gains few others, and keeps roughly its shape, so it may be tilted, distorted, or rebuilt around a dopant.", "known_errors": ["Against measurements, where the first method is judged by marks that were set beforehand. In these checks alone, a cell with any polar distortion counts as having a 1/ε of 0, since none of the measured crystals is ferroelectric.", "1/ε of titanates and KTaO₃ at room temperature, in r²SCAN+rVV10, PBEsol and the LDA: 5 values are off by a mean 46%, 61% and 32%, or with signs −43%, −61% and −12% (mark 20%). That misses. Scored again afterwards, with each polar cell's own permittivity: 5 values are off by a mean 36%, 42% and 32%, or with signs −33%, −41% and −12%.", "1/ε of rutile, titanates and BaZrO₃ under 50 K, in r²SCAN+rVV10, PBEsol and the LDA: 6 values are off by a mean 32%, 49% and 31%, or with signs −27%, −49% and −2.7% (mark 20%). That misses.", "1/ε between undoped oxides or their axes, in r²SCAN+rVV10, PBEsol and the LDA: 20 changes are off by 23%, 24% and 26% of their mean size (mark 50%); the sign is right in 20, 20 and 20 of 20 (mark 80%). That passes. Scored again afterwards, with each polar cell's own permittivity: 20 changes are off by 24%, 26% and 26% of their mean size; the sign is right in 20, 19 and 20 of 20.", "1/ε with doping or alloying, in rutile, perovskites and MgO, where Al in rutile has only a sign, in r²SCAN+rVV10, PBEsol and the LDA: 7 changes are off by 132%, 122% and 136% of their mean size (mark 50%); the sign is right in 8, 5 and 7 of 10 (mark 80%). That misses. Scored again afterwards, with each polar cell's own permittivity: 7 changes are off by 62%, 72% and 63% of their mean size; the sign is right in 8, 6 and 7 of 10.", "Whether a crystal, alloy or strained film is ferroelectric when cold, in r²SCAN+rVV10, PBEsol and the LDA: it's right in 17, 15 and 17 of 19 (mark 80%). That passes.", "SrTiO₃'s permittivity between ±1 MV/cm at room temperature, from a fit that is probably extrapolated, and which of two directions in rutile a field lowers more, in r²SCAN+rVV10, PBEsol and the LDA: 1 value is off by 39%, 54% and 17%, or with signs 39%, 54% and 17% (mark 30%); the sign is right in 1, 1 and 1 of 1 (mark 100%). That misses.", "Undoped oxides' soft modes at room temperature, in r²SCAN+rVV10, PBEsol and the LDA: 11 values are off by a mean 17%, 27% and 15%, or with signs −14%, −27% and −9% (mark 15%). That misses.", "Undoped oxides' lattice constants at room temperature, in r²SCAN+rVV10, PBEsol and the LDA: 12 values are off by a mean 0.2%, 0.3% and 1.2%, or with signs −0.2%, −0.3% and −1.2% (mark 0.5%). That passes.", "Undoped oxides' optical permittivity, which for the first method is PBEsol's on its structure, in r²SCAN+rVV10, PBEsol and the LDA: 7 values are off by a mean 15%, 16% and 15%, or with signs 15%, 16% and 15% (mark 10%). That misses.", "Undoped oxides' gaps, mostly optical ones, in HSE06, the dielectric-dependent hybrid, r²SCAN+rVV10, PBEsol and the LDA: 18 values are off by a mean 8%, 6%, 29%, 42% and 40%, or with signs −2.6%, 3.0%, −29%, −42% and −40% (mark 10%); 11 changes are off by 38%, 20%, 38%, 48% and 43% of their mean size (mark 50%); the sign is right in 10, 11, 10, 9 and 10 of 11 (mark 80%). That passes.", "Undoped CaTiO₃'s permittivity in r²SCAN+rVV10 is about 290 to 590 along its axes, against a measured 170 at room temperature (quoted by Železný and others).", "A ferroelectric cell's permittivity is that of one frozen domain. So a dopant or strain that makes it more polar can lower it here, and yet raise it at room temperature, by bringing the Curie point nearer. No such permittivity has a check against measurements.", "A finer k-mesh moved a soft mode's force constant by up to 0.1 eV/Å² in rutile, anatase and SrTiO₃, which is about 3% of a permittivity of 100, and 30% of one of 1,000. Equivalent axes can differ by as much. Four cases were repeated whole on finer meshes, which moved their gaps by under 1%.", "In the first 63 repeats in Quantum ESPRESSO, with other potentials, PBEsol's 1/ε differed by a median 3%. Soft crystals differed more: KTaO₃'s permittivity was about 330 here and 2,500 there, and BaO's 109 and 75.", "A doped cell is one arrangement, and not an average over them. So the arrangement, and the cell's shape, can decide the sign of a change, and of a trend with the share.", "The learned potential slightly favours polar forms. Of the first 135 cells that were searched again from another seed, two ended lower, by 1 and 4 meV per formula unit. "], "doubts": ["Some of these results are doubtful; see the notes after them."], "static_permittivity_along_a_b_c": {"r²SCAN+rVV10": [195, 153, 115], "PBEsol": [262, 186, 110], "LDA": [121, 99.8, 106]}, "mean_static_permittivity": {"r²SCAN+rVV10": 154, "PBEsol": 186, "LDA": 109}, "principal_static_permittivities": {"r²SCAN+rVV10": [113, 154, 196], "PBEsol": [107, 186, 266], "LDA": [99.2, 103, 124]}, "optical_permittivity_along_a_b_c": {"PBEsol on the r²SCAN+rVV10 structure": [5.96, 5.92, 5.89], "PBEsol": [5.95, 5.91, 5.86], "LDA": [5.97, 5.93, 5.91]}, "along a (the most polarisable axis in PBEsol)": {"static_permittivity's_numerical_range": {"r²SCAN+rVV10": [177, 218], "PBEsol": [228, 311], "LDA": [115, 129]}, "permittivity_between_fields_of_±1_MV_per_cm": {"r²SCAN+rVV10": 124, "PBEsol": 135, "LDA": 99.8}, "polarisation_gained_in_each_field_uC_per_cm2": {"r²SCAN+rVV10": [10.9, 10.89], "PBEsol": [11.97, 11.79], "LDA": [8.79, 8.71]}, "energy_stored_in_each_field_J_per_cm3": {"r²SCAN+rVV10": [4.56, 4.59], "PBEsol": [4.73, 4.75], "LDA": [3.97, 3.97]}}, "soft_mode_along_a_b_c_per_cm": {"r²SCAN+rVV10": [71, 71, 101], "PBEsol": [59, 59, 115], "LDA": [116, 91, 91]}, "its_share_of_the_ions'_permittivity": {"r²SCAN+rVV10": [0.32, 0.24, 0.16], "PBEsol": [0.41, 0.25, 0.44], "LDA": [0.39, 0.15, 0.1]}, "the_cell's_lowest_and_highest_optical_vibration_per_cm": {"PBEsol": [59, 799]}, "gap_eV": {"r²SCAN+rVV10": 2.76, "PBEsol": 2.4, "LDA": 2.39, "HSE06": 3.92, "dielectric-dependent hybrid": 3.92}, "dielectric-dependent_hybrid's_share_of_exact_exchange": 0.169, "space_group": {"r²SCAN+rVV10": "P1, with a polar distortion", "PBEsol": "P1, with a polar distortion", "LDA": "P1, with a polar distortion"}, "a_b_c_A": {"r²SCAN+rVV10": [3.803, 3.801, 3.811], "PBEsol": [3.799, 3.794, 3.809], "LDA": [3.764, 3.758, 3.772]}, "angles_deg": {"r²SCAN+rVV10": [90.0, 90.6, 90.0], "PBEsol": [90.0, 90.8, 90.0], "LDA": [90.0, 90.9, 90.0]}, "volume_per_formula_unit_A3": {"r²SCAN+rVV10": 55.07, "PBEsol": 54.9, "LDA": 53.35}, "mean_polar_shift_of_Ti_along_a_b_c_A": {"r²SCAN+rVV10": [-0.001, 0.002, 0.024], "PBEsol": [-0.001, 0.001, 0.03], "LDA": [0.0, 0.003, 0.016]}, "polarisation_of_the_ions'_shifts_by_formal_charges_uC_per_cm2": {"r²SCAN+rVV10": 3.8, "PBEsol": 4.7, "LDA": 2.7}, "mean_angle_at_the_anions_that_join_octahedra_deg": {"r²SCAN+rVV10": 155.6, "PBEsol": 154.8, "LDA": 154.3}, "what_explains_them_in_r²SCAN+rVV10": {"by_element": {"Ca": {"mean_bond_A": 2.477, "shortest_bond_A": 2.316, "coordination": 7.8, "largest_shift_A": 0.29, "mean_PBEsol_born_charge_along_a_b_c_e": [2.47, 2.46, 2.53]}, "Nd": {"mean_bond_A": 2.503, "shortest_bond_A": 2.358, "coordination": 8.5, "largest_shift_A": 0.16, "mean_PBEsol_born_charge_along_a_b_c_e": [4.17, 3.87, 3.78]}, "Ti": {"mean_bond_A": 1.949, "shortest_bond_A": 1.901, "coordination": 6.0, "largest_shift_A": 0.05, "mean_PBEsol_born_charge_along_a_b_c_e": [6.66, 6.64, 6.55]}, "Al": {"mean_bond_A": 1.92, "shortest_bond_A": 1.907, "coordination": 6.0, "largest_shift_A": 0.01, "mean_PBEsol_born_charge_along_a_b_c_e": [3.92, 3.93, 3.89]}, "O": {"largest_shift_A": 0.48, "mean_PBEsol_born_charge_along_a_b_c_e": [-3.0, -2.98, -2.97]}}, "framework's_bonds": {"ideal": 48, "lost": 0, "new": 0}, "valence_edge": {"over_the_mean_potential_at_the_oxygen_cores_eV": 121.96, "elements'_shares": {"O": 0.95}}, "conduction_edge": {"over_the_mean_potential_at_the_oxygen_cores_eV": 124.72, "elements'_shares": {"Ti": 0.94, "O": 0.05}}}, "changes": {"from": "perovskite CaTiO₃, stress-free", "1000 over the mean static permittivity": {"r²SCAN+rVV10": 4.5, "PBEsol": 5.2, "LDA": 4.0, "methods_agree_on_the_sign": "yes", "note": "In PBEsol this change is only an estimate, since a direction in the cell that it's compared with is too flat to resolve. With a force constant of 0.02 eV/Å² there, 1000 over that cell's permittivity is 0.2, but it could be from 0 to 0.9."}, "the permittivity between fields of ±1 MV/cm along the most polarisable axis": {"r²SCAN+rVV10": -67.0, "PBEsol": -73.0, "LDA": -49.2, "methods_agree_on_the_sign": "yes"}, "the gap, in eV": {"r²SCAN+rVV10": -0.08, "PBEsol": -0.03, "LDA": -0.03, "HSE06": -0.05, "dielectric-dependent hybrid": 0.06, "methods_agree_on_the_sign": "no"}}, "r²SCAN+rVV10_structure": {"cell_A": [[7.605, 0.001, -0.042], [0.001, 7.601, -0.001], [-0.042, -0.001, 7.621]], "fractional_positions": {"Ca": "0.9814 0.9965 0.0220; 0.0260 0.5065 0.9958; 0.0221 0.5056 0.4761; 0.4774 0.9948 0.0297; 0.4753 0.9944 0.5066; 0.5095 0.5035 0.9803; 0.5162 0.5045 0.4773", "Nd": "0.9918 0.9965 0.5177", "Ti": "0.2514 0.2528 0.2493; 0.2530 0.2522 0.7530; 0.2532 0.7484 0.7550; 0.7495 0.2531 0.2516; 0.7471 0.2500 0.7553; 0.7476 0.7475 0.2488; 0.7479 0.7469 0.7528", "Al": "0.2501 0.7495 0.2504", "O": "0.2938 0.2804 0.9993; 0.9985 0.2827 0.2054; 0.2203 0.9983 0.2214; 0.2090 0.2222 0.5006; 0.0008 0.2000 0.7859; 0.3009 0.0004 0.7692; 0.2843 0.7211 0.0024; 0.0004 0.7192 0.2164; 0.2745 0.5020 0.2828; 0.2165 0.7778 0.4989; 0.9999 0.7979 0.7822; 0.1984 0.4994 0.7316; 0.7062 0.2056 0.9969; 0.5007 0.2155 0.2926; 0.7896 0.0007 0.2810; 0.7960 0.2909 0.4974; 0.5008 0.2969 0.7076; 0.7188 0.9997 0.6936; 0.7124 0.7936 0.9974; 0.4983 0.7826 0.2847; 0.7063 0.4993 0.2144; 0.7885 0.7088 0.4998; 0.5011 0.7027 0.7148; 0.7846 0.4996 0.8022"}}, "notes_on_the_results": {"doubts": ["In r²SCAN+rVV10, PBEsol and the LDA the cell is polar, so its permittivity may be a frozen ferroelectric's, and far from that at room temperature."]}, "run_times": ["a search with the learned potential PET-MAD, 3 runs (20 to 40 atoms): 71 to 284 s each on 16 vCPUs (AMD EPYC).", "PBEsol relaxation in VASP, 4 runs (40 atoms): 422 to 592 s each on 32 vCPUs (AMD EPYC, Intel Xeon).", "PBEsol forces on displaced atoms in VASP, 13 runs (40 atoms): 1,122 to 2,124 s each on 32 vCPUs (AMD EPYC, Intel Xeon).", "r²SCAN+rVV10 relaxation in VASP (40 atoms): 1,065 s on 32 vCPUs (AMD EPYC).", "PBEsol permittivity and Born charges by perturbation theory in VASP, 2 runs (40 atoms): 1,768 to 1,845 s each on 32 vCPUs (AMD EPYC, Intel Xeon).", "r²SCAN+rVV10 forces on displaced atoms in VASP, 7 runs (40 atoms): 910 to 1,171 s each on 32 vCPUs (AMD EPYC, Intel Xeon).", "r²SCAN+rVV10 relaxation under constant forces in VASP, 4 runs (40 atoms): 809 to 1,999 s each on 32 vCPUs (AMD EPYC).", "r²SCAN+rVV10 levels on a fine mesh in VASP (40 atoms): 538 s on 32 vCPUs (Intel Xeon).", "PBEsol relaxation under constant forces in VASP, 2 runs (40 atoms): 435 to 581 s each on 32 vCPUs (Intel Xeon).", "PBEsol levels on a fine mesh in VASP, 2 runs (40 atoms): 450 to 453 s each on 32 vCPUs (AMD EPYC, Intel Xeon).", "LDA relaxation in VASP (40 atoms): 617 s on 32 vCPUs (AMD EPYC).", "LDA forces on displaced atoms in VASP, 3 runs (40 atoms): 528 to 1,733 s each on 32 vCPUs (AMD EPYC).", "LDA permittivity and Born charges by perturbation theory in VASP (40 atoms): 2,063 s on 32 vCPUs (Intel Xeon).", "LDA relaxation under constant forces in VASP, 2 runs (40 atoms): 410 to 543 s each on 32 vCPUs (AMD EPYC).", "LDA levels on a fine mesh in VASP (40 atoms): 303 s on 32 vCPUs (AMD EPYC).", "HSE06 single point in VASP, 3 runs (20 to 40 atoms): 289 to 830 s each on 32 vCPUs (AMD EPYC).", "dielectric-dependent hybrid single point in VASP (40 atoms): 1,104 s on 32 vCPUs (AMD EPYC).", "PBEsol relaxation in VASP, 4 runs (20 atoms): 75 to 237 s each on 16 vCPUs (AMD EPYC, Intel Xeon).", "PBEsol forces on displaced atoms in VASP, 4 runs (20 atoms): 328 to 636 s each on 16 vCPUs (AMD EPYC).", "r²SCAN+rVV10 relaxation in VASP, 4 runs (20 atoms): 366 to 1,280 s each on 16 vCPUs (AMD EPYC).", "PBEsol permittivity and Born charges by perturbation theory in VASP, 2 runs (20 atoms): 369 to 872 s each on 16 vCPUs (AMD EPYC).", "r²SCAN+rVV10 forces on displaced atoms in VASP, 9 runs (20 atoms): 351 to 1,066 s each on 16 vCPUs (AMD EPYC, Intel Xeon).", "LDA relaxation in VASP, 3 runs (20 atoms): 141 to 432 s each on 16 vCPUs (AMD EPYC).", "LDA forces on displaced atoms in VASP, 5 runs (20 atoms): 147 to 623 s each on 16 vCPUs (AMD EPYC, Intel Xeon).", "PBEsol levels on a fine mesh in VASP, 2 runs (20 atoms): 79 to 107 s each on 16 vCPUs (AMD EPYC, Intel Xeon)."]}